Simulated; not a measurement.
{"formula": "Rb3Y2HfS6", "space_group": "C2/m", "property": "relaxed structure and formation energy", "method": {"name": "r²SCAN+rVV10", "program": "dft"}, "notes": ["A learned potential took the relaxation's first steps, and DFT finished it. No distortion of lower symmetry was looked for, except any that an order of spins or orbitals brings, so the crystal may be unstable against one.", "The values with spin–orbit coupling rest on a further run, with no atom moved. All the others leave it out.", "The hull is built from a list of measured and predicted phases of these elements, in the same method. Most of those were relaxed by a learned potential and then loosely by DFT, which in a few left the potential's cell as it was.", "In our tests the cohesive energies of 22 transition metals missed by 0.4 eV per atom on average, and a compound carries its elements' errors in proportion.", "The states at the Fermi level are averaged over about 0.1 eV.", "A label such as Rb1 counts that element's sites, in the structure's order.", "Our list of phases has no other structure of this formula, so none was compared."], "structure": {"cell": {"a": 6.805, "b": 11.789, "c": 7.952, "beta": 106.62}, "sites": [["Rb", "2a", 0, 0, 0], ["Rb", "4g", 0, 0.3289, 0], ["Y", "4h", 0, 0.1662, 0.5], ["Hf", "2d", 0, 0.5, 0.5], ["S", "4i", 0.2485, 0, 0.6941], ["S", "8j", 0.2221, 0.3419, 0.6921]], "relaxed_in": "r²SCAN+rVV10", "before_relaxation": {"source": "a calculated one from the Alexandria database", "space_group": "C2/m", "cell": {"a": 6.872, "b": 11.903, "c": 8.032, "beta": 106.61}, "sites": [["Rb", "2a", 0, 0, 0], ["Rb", "4g", 0, 0.3298, 0], ["Y", "4h", 0, 0.1664, 0.5], ["Hf", "2d", 0, 0.5, 0.5], ["S", "4i", 0.2488, 0, 0.6919], ["S", "8j", 0.2214, 0.3422, 0.6907]]}}, "values": {"formation_energy_eV_per_atom": -1.992, "energy_above_hull_meV_per_atom": 41, "cohesive_energy_eV_per_atom": 5.02, "band_gap_eV": 0.0, "states_at_fermi_level_per_eV_per_atom": 0.34, "unenhanced_sommerfeld_coefficient_mJ_per_K2_per_mol_of_atoms": 0.8, "density_g_per_cm3": 4.37, "volume_Å3_per_atom": 25.47, "magnetic_order": "none", "formation_energy_with_spin_orbit_eV_per_atom": -1.992, "band_gap_with_spin_orbit_eV": 0.0, "states_at_fermi_level_with_spin_orbit_per_eV_per_atom": 0.34, "dimensions_of_bonding": 3, "is_polar": false, "nearest_neighbours_Å": {"Hf–S": 2.6, "Y–S": 2.75, "Rb–S": 3.22}, "neighbours": {"Rb1": "6 S (4 at 3.22 and 2 at 3.34 Å)", "Rb2": "6 S (2 at 3.23, 2 at 3.25 and 2 at 3.31 Å)", "Y": "6 S at 2.75 Å [YS₆ octahedron, angles 82 to 94°]", "Hf": "6 S (4 at 2.60 and 2 at 2.61 Å) [HfS₆ octahedron]", "S1": "1 Hf at 2.61 Å, 2 Y at 2.75 Å and 3 Rb (2 at 3.25 and 1 at 3.34 Å)", "S2": "1 Hf at 2.60 Å, 2 Y at 2.75 Å and 3 Rb (1 at 3.22, 1 at 3.23 and 1 at 3.31 Å)"}, "shortest_distances_of_other_pairs_Å": {"Rb–Rb": 3.88, "Y–Y": 3.92, "Y–Hf": 3.93}, "lowest_mixture_of_other_formulas": [{"formula": "RbYS2", "space_group": "R-3m", "share_of_atoms": 0.667, "formation_energy_eV_per_atom": -2.182, "structure_is_from": "the Materials Project"}, {"formula": "Rb2HfS3", "space_group": "Pnma", "share_of_atoms": 0.25, "formation_energy_eV_per_atom": -1.735, "structure_is_from": "Alexandria"}, {"formula": "HfS", "space_group": "P-6m2", "share_of_atoms": 0.083, "formation_energy_eV_per_atom": -1.741, "structure_is_from": "the Materials Project"}], "energy_above_that_mixture_meV_per_atom": 41}, "notes_on_the_results": {"notes": ["Through its 6 S, Y shares edges with 3 Y and 3 Hf. Through its 6 S, Hf shares edges with 6 Y. That count leaves out Rb.", "The formation energy is relative to bcc Rb, hcp Y (ferromagnetic in r²SCAN+rVV10, unlike the real metal; the moments lower that metal by about 40 meV per Y atom), hcp Hf and orthorhombic S₈.", "No lower state came from starting with parallel spins.", "Its Fermi level lies about 0.4 eV above a gap of about 2.4 eV, with 1 electron between them for every 12 atoms."], "on_the_method": {"known_error": "On compounds with a large volume per atom in our tests, it missed measured formation enthalpies by 0.06 eV per atom and volumes by 1.7% on average. Its competing phases and elements may have used any of our builds. Put on one zero, their energies agreed within 0.13 meV per atom in nine of ten, but about one magnetic run in fifty ended in another state."}}, "run_times": {"relaxation_and_ground_state": ["The learned potential PET-MAD, first guess at the structure, which DFT may not use (12 atoms): 13 s on 4 vCPUs (AMD EPYC).", "r²SCAN+rVV10 single point, 2 runs (12 atoms): 19 s (30 k-points, spin-polarised) and 19 s (100 k-points, light settings) on 4 vCPUs (Intel Xeon).", "r²SCAN+rVV10 single point, 3 runs (12 atoms): from 8 s to 16 s (both of those: 100 k-points, spin-polarised, light settings) on 16 vCPUs (Intel Xeon), summing to 39 s.", "r²SCAN+rVV10 relaxation (12 atoms, 160 k-points, 5 steps): 18 s on 16 vCPUs (Intel Xeon).", "r²SCAN+rVV10 single point with band energies (12 atoms, 180 k-points, bands at 243 k-points): 25 s on 16 vCPUs (Intel Xeon).", "r²SCAN+rVV10 single point with density of states (12 atoms, 80 k-points, 640-point k-mesh for the density of states): 15 s on 16 vCPUs (Intel Xeon).", "r²SCAN+rVV10+SOC single point with density of states (12 atoms, 80 k-points, 640-point k-mesh for the density of states): 45 s on 16 vCPUs (Intel Xeon).", "Together these used 41 vCPU-minutes."]}}